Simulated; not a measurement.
{"formula": "Ba2NbMoN5", "space_group": "Cmc2_1", "property": "spin–orbit splittings at the band edges", "method": {"name": "r²SCAN with spin–orbit coupling", "program": "dft", "known_error": "In our tests on 11 semiconductors with no atom heavier than tellurium, r²SCAN's split-off energies were typically 5% under the measured ones (in Carrier and Wei, arXiv:cond-mat/0403409), while its gaps are usually too narrow, and its spin splittings have had only one test against measurement (Sakano et al., arXiv:1205.3005)."}, "notes": ["The bands, and so the gap, were made self-consistent with spin–orbit coupling, with no atom moved.", "Coordinates of k are in the reciprocal axes of the conventional cell.", "The remaining notes are on the crystal's structure and ground state.", "The gap in r²SCAN is typically 20 to 30% too narrow, by our tests."], "values": {"r²SCAN_gap_without_the_coupling_eV": 1.83, "r²SCAN_gap_with_the_coupling_eV": 1.8, "valence_top_at": "near k = (0.3, 0.93, 0)", "conduction_bottom_at": "near k = (0.49, 0.53, 0)", "valence_spin_splitting_meV": 37, "conduction_spin_splitting_meV": 13, "conduction_spin_splitting_coefficient_α_eV_Å": 0.31}, "structure": {"cell": {"a": 3.371, "b": 15.643, "c": 11.441}, "sites": [["Ba", "4a", 0, 0.1156, 0], ["Ba", "4a", 0, 0.1364, 0.3561], ["Nb", "4a", 0, 0.214, 0.6424], ["Mo", "4a", 0, 0.4422, 0.2334], ["N", "4a", 0, 0.0371, 0.6547], ["N", "4a", 0, 0.2929, 0.0401], ["N", "4a", 0, 0.328, 0.279], ["N", "4a", 0, 0.328, 0.6726], ["N", "4a", 0, 0.4979, 0.3671]], "relaxed_in": "r²SCAN", "starting_structure": "a calculated one from the Alexandria database"}, "ground_state": {"method": "r²SCAN", "program": "dft", "energy_above_hull_meV_per_atom": 40, "magnetic_order": "none"}, "notes_on_the_results": {"notes": ["Without the coupling, neither edge is a threefold level that lies clear of the other bands, so no split-off energy is given.", "Spins at the valence edge: the band's two branches lie 37 meV apart, with their spins along [0 1 0]. The edge is a valley away from the k-points at which time reversal makes them meet, so it has no linear coefficient.", "Spins at the conduction edge: the band's two branches lie 13 meV apart. The edge lies 0.023 Å⁻¹ from the zone-boundary point k = (0.5, 0.5, 0), where time reversal makes them meet, and 2.7 meV lower than the band there. Near that point they part by 2αk, with a linear coefficient α of 0.31 eV Å roughly along [1 0 0] and next to nothing across it. The spins keep mostly to one axis, along [1 1 0]. Their component along it makes up 100% of their squared length, with each direction of k weighted by its splitting squared. The points that are equivalent to it, or nearly, have other axes, and over them all the share is 96%. Rashba's pattern makes up 49% of the spins' squared length, with the same weights."]}, "run_times": {"this_property": ["r²SCAN+SOC single point with band energies (18 atoms, 40 k-points, with a search for the band edges over many further k-points): 66 s on 16 vCPUs (AMD EPYC)."]}}